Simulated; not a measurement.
{"material": "amorphous Al₀.₅Si₀.₅O₁.₂₇N₀.₃₂ on InAlAs₂", "family": "amorphous insulators on silicon, germanium and other cubic channels", "design": {"channel": "InAlAs2", "host": "Al", "guest": "Si", "share": 0.5, "nitrogen": 0.2}, "what": "one periodic stack of amorphous Al₀.₅Si₀.₅O₁.₂₇N₀.₃₂ and InAlAs₂(001), with two interfaces", "formula": "Al57In24As40N23O93Si33", "method": "A stack is periodic, with two abrupt interfaces on InAlAs₂(001), and has no native oxide, interlayer, hydrogen or fixed charge. Both of the channel's faces end in Al and In. The insulator has just enough extra anions to take the electrons of the faces' cut bonds. The channel is an unstrained, ordered cell of eight atoms, and not a random alloy. The insulator was melted and quenched between the faces by the learned potential PET-MAD, with every mass set to 25 u, under restraints that keep the channel whole, its back bonds free of anions, the anions apart and the film unpolarised. Then r²SCAN relaxed it for up to about eight steps at one k-point, with the channel's inner planes held, and lined up the two sides by the potentials at their atoms. The insulator's edges are medians over 6 cells of the glass alone, which PET-MAD quenched and r²SCAN relaxed. They are from PBE0 with 1/ε∞ of exact exchange, in one snapshot of PET-MAD's zero-point and 300 K vibrations. The channel's edges are HSE06's at r²SCAN's lattice, with the valence edge raised as spin–orbit coupling raises r²SCAN's. The code is our DFT code, but for the channel's lattice and spin–orbit shift and the glass's ε∞, which are VASP's.", "check_against_measurements": {"summary": "This method failed its check, against internal photoemission from one group on 12 channels and photoemission from seven groups on silicon. Between channels, a change in the insulator's conduction edge over the channel's valence edge was 0.68 eV off (root mean square), where 0.5 was allowed and predicting no change gives 0.70. A change of insulator was 0.69 eV off for electrons, against 0.64, and 0.87 for holes, against 0.92. Without silica, both were about twice as far off as predicting no change. Against internal photoemission, the conduction edges of insulators other than silica lay 0.5 eV too low on silicon, on average, and 0.5 eV too high on germanium. Barriers for holes were 0.7 eV too high on average, and Al₂O₃'s and HfO₂'s on silicon 0.9 to 2.3 eV too high. Nine of the alloy channels weren't compared, SiGe among them. The channel's gap, which the barrier for electrons subtracts, is unchecked, as are the density, the permittivity and the bonds.", "properties": {}}, "caveats": ["The potential feels no long-range field, and it sets where the ions near the interface end up, and so the interface's dipole. Melting eight pairs again in r²SCAN moved their mean barriers by up to 0.7 eV, and the standard errors leave that out.", "A stack has a gap if r²SCAN gives it over 0.3 eV at its one k-point. The others are averaged in, and the mean is unsound if they are the majority.", "By our own rule, a cell is partly crystallised if its cations' strongest Bragg peak is over half a perfect crystal's. Glassy ones have 0.15 to 0.4 of it, and some lie between.", "The hybrid's gaps of these glasses can miss those of real films by about 2 eV either way. Silica's is 9.9 eV against a measured 8.9 (Afanas'ev and Stesmans, 2000)."], "against_photoemission": "This very pair wasn't compared. In the check's Al₂O₃ on InAlAs₂, the insulator's conduction edge over the channel's valence edge is 0.50 eV below one group's measured value, and the barrier for holes is 1.56 eV above what follows from that group's gap of the insulator. Nitrogen moves the valence edge, and this design may miss by another amount.", "this_stack": {"electron_barrier_ev": 1.893, "hole_barrier_ev": 3.64, "r2scan_gap_at_one_k_point_ev": 1.361}, "mean_of_all_stacks": {"electron_barrier_ev": 2.315, "hole_barrier_ev": 3.218, "percent_with_a_gap": 100.0}, "partly_crystallised": false, "strongest_bragg_peak_of_the_cations": 0.156, "mean_atom_of_the_channel_faces": {"bonds_to_insulator_anions": 2.188, "bonds_to_insulator_cations": 0.375, "bonds_along_the_face": 0.0, "share_with_under_four_bonds": 0.062}, "largest_force_left_ev_angstrom": 0.062, "quench_ps": 13.8, "structure_from_learned_potential": {"lattice_angstrom": [[11.771, 0.0, 0.0], [0.0, 11.771, 0.0], [0.0, 0.0, 32.89]], "sites_fractional": [["Al", 0.0311, 0.0647, 0.4456], ["In", 0.2608, 0.2577, 0.4373], ["Al", 0.0647, 0.5085, 0.4452], ["In", 0.2775, 0.8046, 0.4443], ["Al", 0.5419, 0.9895, 0.4486], ["In", 0.7334, 0.2126, 0.4458], ["Al", 0.4539, 0.4808, 0.4553], ["In", 0.767, 0.7339, 0.4452], ["As", 0.1352, 0.3824, 0.3918], ["As", 0.4104, 0.1215, 0.4058], ["As", 0.1151, 0.9016, 0.404], ["As", 0.3945, 0.6389, 0.4073], ["As", 0.6074, 0.3782, 0.4124], ["As", 0.8923, 0.1446, 0.3967], ["As", 0.636, 0.8649, 0.4002], ["As", 0.9082, 0.6142, 0.4038], ["Al", 0.0087, 0.2624, 0.3537], ["In", 0.2605, 0.0096, 0.3581], ["Al", 0.005, 0.7552, 0.3598], ["In", 0.2683, 0.5206, 0.3557], ["Al", 0.5054, 0.2552, 0.3594], ["In", 0.7578, 0.0049, 0.3566], ["Al", 0.5074, 0.752, 0.3581], ["In", 0.7536, 0.5021, 0.3616], ["As", 0.1142, 0.125, 0.3131], ["As", 0.3858, 0.375, 0.3131], ["As", 0.1142, 0.625, 0.3131], ["As", 0.3858, 0.875, 0.3131], ["As", 0.6142, 0.125, 0.3131], ["As", 0.8858, 0.375, 0.3131], ["As", 0.6142, 0.625, 0.3131], ["As", 0.8858, 0.875, 0.3131], ["Al", 0.0, 0.0, 0.2684], ["In", 0.25, 0.25, 0.2684], ["Al", 0.0, 0.5, 0.2684], ["In", 0.25, 0.75, 0.2684], ["Al", 0.5, 0.0, 0.2684], ["In", 0.75, 0.25, 0.2684], ["Al", 0.5, 0.5, 0.2684], ["In", 0.75, 0.75, 0.2684], ["As", 0.1142, 0.375, 0.2237], ["As", 0.3858, 0.125, 0.2237], ["As", 0.1142, 0.875, 0.2237], ["As", 0.3858, 0.625, 0.2237], ["As", 0.6142, 0.375, 0.2237], ["As", 0.8858, 0.125, 0.2237], ["As", 0.6142, 0.875, 0.2237], ["As", 0.8858, 0.625, 0.2237], ["Al", 0.0, 0.25, 0.1789], ["In", 0.25, 0.0, 0.1789], ["Al", 0.0, 0.75, 0.1789], ["In", 0.25, 0.5, 0.1789], ["Al", 0.5, 0.25, 0.1789], ["In", 0.75, 0.0, 0.1789], ["Al", 0.5, 0.75, 0.1789], ["In", 0.75, 0.5, 0.1789], ["As", 0.1142, 0.125, 0.1342], ["As", 0.3858, 0.375, 0.1342], ["As", 0.1142, 0.625, 0.1342], ["As", 0.3858, 0.875, 0.1342], ["As", 0.6142, 0.125, 0.1342], ["As", 0.8858, 0.375, 0.1342], ["As", 0.6142, 0.625, 0.1342], ["As", 0.8858, 0.875, 0.1342], ["Al", 0.9989, 0.9993, 0.0868], ["In", 0.2593, 0.2382, 0.0871], ["Al", 0.0131, 0.4958, 0.0904], ["In", 0.2461, 0.7517, 0.0879], ["Al", 0.4992, 0.0023, 0.0886], ["In", 0.7589, 0.2388, 0.0883], ["Al", 0.5082, 0.4943, 0.0916], ["In", 0.751, 0.7507, 0.0869], ["As", 0.1342, 0.3805, 0.0427], ["As", 0.4093, 0.1328, 0.0414], ["As", 0.1137, 0.878, 0.0407], ["As", 0.4017, 0.6246, 0.0502], ["As", 0.6255, 0.3749, 0.0454], ["As", 0.8932, 0.1251, 0.0399], ["As", 0.6129, 0.8814, 0.0407], ["As", 0.9115, 0.6312, 0.0486], ["Al", 0.0341, 0.2532, 0.9956], ["In", 0.2707, 0.0015, 0.0029], ["Al", 0.0119, 0.74, 0.994], ["In", 0.3058, 0.4764, 0.0026], ["Al", 0.5577, 0.2944, 0.9809], ["In", 0.7328, 0.0224, 0.9952], ["Al", 0.4753, 0.7666, 0.001], ["In", 0.7918, 0.4835, 0.0124], ["N", 0.5793, 0.3831, 0.6027], ["O", 0.7752, 0.2826, 0.5818], ["O", 0.4156, 0.2263, 0.9001], ["O", 0.3344, 0.3946, 0.472], ["O", 0.532, 0.9579, 0.8212], ["Si", 0.8565, 0.6367, 0.6247], ["O", 0.811, 0.5972, 0.8597], ["N", 0.3998, 0.682, 0.8734], ["Al", 0.2216, 0.4889, 0.7775], ["O", 0.4958, 0.3364, 0.7237], ["O", 0.0501, 0.0802, 0.6613], ["O", 0.3203, 0.3834, 0.5687], ["O", 0.6584, 0.1641, 0.6331], ["N", 0.8411, 0.8275, 0.4914], ["O", 0.6025, 0.6051, 0.6372], ["O", 0.3453, 0.8202, 0.9827], ["Al", 0.6978, 0.4461, 0.9016], ["O", 0.2506, 0.2661, 0.6942], ["Si", 0.582, 0.4265, 0.8147], ["O", 0.1418, 0.2525, 0.5438], ["O", 0.779, 0.9629, 0.8008], ["Si", 0.8829, 0.0701, 0.914], ["Al", 0.2925, 0.8501, 0.6904], ["O", 0.8789, 0.505, 0.7351], ["Si", 0.6465, 0.5091, 0.6046], ["Si", 0.138, 0.6162, 0.8365], ["O", 0.7639, 0.0067, 0.5469], ["O", 0.3901, 0.1122, 0.8415], ["O", 0.8054, 0.9922, 0.6448], ["Al", 0.2855, 0.7864, 0.8671], ["O", 0.34, 0.4132, 0.7625], ["N", 0.2267, 0.7988, 0.5064], ["Si", 0.9054, 0.7619, 0.5305], ["Al", 0.8397, 0.8414, 0.9197], ["O", 0.3421, 0.1977, 0.7611], ["O", 0.4871, 0.5311, 0.8156], ["O", 0.0996, 0.5793, 0.7897], ["Al", 0.1721, 0.7237, 0.77], ["O", 0.1877, 0.1721, 0.8906], ["Al", 0.3747, 0.359, 0.9191], ["O", 0.3434, 0.5935, 0.9532], ["Al", 0.3093, 0.4582, 0.5215], ["O", 0.6644, 0.7807, 0.8187], ["Al", 0.9359, 0.003, 0.6761], ["O", 0.6103, 0.5664, 0.9123], ["Si", 0.9171, 0.5108, 0.8668], ["O", 0.77, 0.7472, 0.6178], ["O", 0.6284, 0.57, 0.5565], ["Si", 0.6632, 0.0285, 0.6409], ["N", 0.5813, 0.1723, 0.5565], ["Al", 0.1331, 0.1052, 0.9381], ["Al", 0.078, 0.7608, 0.6215], ["N", 0.6731, 0.0616, 0.4778], ["O", 0.0328, 0.6941, 0.7257], ["N", 0.0427, 0.5881, 0.8742], ["Si", 0.6396, 0.902, 0.7997], ["O", 0.428, 0.4703, 0.8886], ["N", 0.81, 0.628, 0.6771], ["Al", 0.065, 0.6901, 0.9192], ["O", 0.0627, 0.4108, 0.4833], ["O", 0.6464, 0.8017, 0.6804], ["Si", 0.1338, 0.3017, 0.8975], ["O", 0.1392, 0.632, 0.4588], ["O", 0.0265, 0.6998, 0.5239], ["Si", 0.8282, 0.4838, 0.6898], ["O", 0.0108, 0.0381, 0.924], ["Al", 0.188, 0.124, 0.6604], ["N", 0.5056, 0.3031, 0.8102], ["O", 0.617, 0.1552, 0.9702], ["O", 0.9089, 0.8433, 0.5712], ["O", 0.4467, 0.1961, 0.6688], ["Si", 0.4262, 0.0624, 0.6612], ["O", 0.845, 0.8213, 0.7332], ["O", 0.1556, 0.8206, 0.5843], ["O", 0.8306, 0.2026, 0.9237], ["O", 0.875, 0.0663, 0.8642], ["O", 0.7476, 0.6091, 0.9718], ["Si", 0.2131, 0.1336, 0.5601], ["N", 0.9953, 0.622, 0.6175], ["O", 0.7005, 0.4265, 0.6922], ["Al", 0.6738, 0.192, 0.9221], ["O", 0.1352, 0.1406, 0.9896], ["O", 0.4318, 0.9004, 0.4677], ["N", 0.22, 0.1773, 0.6097], ["O", 0.9967, 0.8518, 0.6649], ["O", 0.1522, 0.015, 0.5454], ["Al", 0.4601, 0.6112, 0.9193], ["O", 0.4988, 0.7373, 0.5309], ["Al", 0.5042, 0.2076, 0.8547], ["Al", 0.5526, 0.876, 0.7096], ["O", 0.4332, 0.0411, 0.6143], ["Si", 0.0051, 0.471, 0.619], ["Si", 0.5993, 0.4471, 0.7269], ["O", 0.9562, 0.4126, 0.5772], ["O", 0.7809, 0.4376, 0.5238], ["O", 0.2605, 0.5248, 0.8323], ["N", 0.9538, 0.7688, 0.9438], ["Al", 0.4254, 0.4305, 0.6045], ["Si", 0.6444, 0.2512, 0.5934], ["Si", 0.3844, 0.3069, 0.685], ["Si", 0.858, 0.3488, 0.5508], ["N", 0.1261, 0.1093, 0.7471], ["N", 0.4232, 0.7917, 0.7085], ["O", 0.0765, 0.3365, 0.8552], ["O", 0.2699, 0.0332, 0.9377], ["Al", 0.8828, 0.6785, 0.7345], ["O", 0.3827, 0.4113, 0.6546], ["O", 0.2179, 0.5696, 0.5293], ["Si", 0.8909, 0.9647, 0.833], ["O", 0.2317, 0.3827, 0.9144], ["Si", 0.9907, 0.0918, 0.7646], ["Si", 0.7377, 0.5666, 0.5212], ["N", 0.3035, 0.0122, 0.6846], ["N", 0.1878, 0.7473, 0.8255], ["Si", 0.1526, 0.6728, 0.5068], ["N", 0.7888, 0.9829, 0.9352], ["Al", 0.4388, 0.8652, 0.5199], ["O", 0.9517, 0.2105, 0.7859], ["Al", 0.7927, 0.7227, 0.8336], ["Al", 0.8203, 0.9772, 0.4966], ["Al", 0.7861, 0.9052, 0.5934], ["O", 0.1821, 0.7601, 0.6638], ["O", 0.8264, 0.651, 0.5421], ["O", 0.5355, 0.977, 0.5323], ["N", 0.0398, 0.2784, 0.9359], ["Al", 0.0172, 0.328, 0.8073], ["O", 0.8769, 0.841, 0.8562], ["O", 0.1275, 0.6579, 0.9722], ["O", 0.3339, 0.929, 0.8632], ["N", 0.8583, 0.4288, 0.904], ["O", 0.5228, 0.5583, 0.7187], ["Si", 0.4202, 0.3054, 0.7703], ["O", 0.6831, 0.6029, 0.4792], ["O", 0.347, 0.9212, 0.556], ["O", 0.6426, 0.3402, 0.9352], ["O", 0.9373, 0.0493, 0.4835], ["O", 0.1313, 0.4245, 0.6218], ["O", 0.9141, 0.4415, 0.8194], ["Si", 0.7932, 0.9405, 0.7471], ["Al", 0.2603, 0.7181, 0.9583], ["Al", 0.2355, 0.0013, 0.7451], ["O", 0.7835, 0.525, 0.6073], ["Al", 0.3224, 0.0992, 0.8926], ["N", 0.89, 0.0374, 0.7292], ["O", 0.9917, 0.989, 0.8011], ["Al", 0.1949, 0.3218, 0.5921], ["O", 0.9088, 0.2626, 0.5177], ["Si", 0.643, 0.0658, 0.5307], ["Si", 0.4934, 0.6114, 0.5453], ["N", 0.6662, 0.4496, 0.7726], ["O", 0.2787, 0.6221, 0.7502], ["O", 0.3357, 0.1425, 0.5381], ["O", 0.4247, 0.3635, 0.9696], ["O", 0.7196, 0.7613, 0.9105], ["O", 0.5404, 0.7107, 0.9565], ["N", 0.1771, 0.8552, 0.7331], ["Si", 0.3969, 0.9835, 0.8234], ["Si", 0.6682, 0.6685, 0.9402], ["O", 0.9245, 0.4326, 0.6593], ["O", 0.6426, 0.9378, 0.6055], ["O", 0.8359, 0.6535, 0.7858], ["O", 0.115, 0.1785, 0.4642], ["O", 0.3371, 0.9633, 0.7809], ["O", 0.4307, 0.5708, 0.5855], ["Al", 0.4445, 0.073, 0.5636], ["Al", 0.4122, 0.6506, 0.7283], ["Si", 0.9052, 0.3256, 0.9347], ["Si", 0.0845, 0.7978, 0.6993], ["Si", 0.3915, 0.5562, 0.8505], ["Al", 0.2017, 0.2431, 0.7467], ["O", 0.4517, 0.5255, 0.5086], ["O", 0.5557, 0.0055, 0.6763], ["N", 0.6457, 0.9284, 0.7491], ["O", 0.1321, 0.3594, 0.7718], ["O", 0.6628, 0.4115, 0.8525], ["Al", 0.0495, 0.2739, 0.5011], ["O", 0.6272, 0.1576, 0.875], ["Si", 0.2143, 0.8887, 0.5478], ["O", 0.1994, 0.7622, 0.9109], ["Al", 0.8122, 0.5024, 0.7847], ["Si", 0.6884, 0.6974, 0.6575], ["O", 0.8889, 0.348, 0.9835]]}, "structure_after_r2scan": {"lattice_angstrom": [[11.771, 0.0, 0.0], [0.0, 11.771, 0.0], [0.0, 0.0, 32.89]], "sites_fractional": [["Al", 0.014, 0.056, 0.4468], ["In", 0.2461, 0.2447, 0.4389], ["Al", 0.0482, 0.5021, 0.4458], ["In", 0.2617, 0.7895, 0.4441], ["Al", 0.5264, 0.9789, 0.4508], ["In", 0.7233, 0.2041, 0.4494], ["Al", 0.4379, 0.4687, 0.4561], ["In", 0.7555, 0.7256, 0.4477], ["As", 0.1268, 0.3765, 0.3935], ["As", 0.4016, 0.1158, 0.4073], ["As", 0.1059, 0.8961, 0.4048], ["As", 0.387, 0.6304, 0.4083], ["As", 0.5982, 0.3698, 0.4143], ["As", 0.8813, 0.1425, 0.3981], ["As", 0.628, 0.8596, 0.4023], ["As", 0.8991, 0.6123, 0.4046], ["Al", 0.0024, 0.2569, 0.3542], ["In", 0.2542, 0.0035, 0.3587], ["Al", 0.0004, 0.7518, 0.3596], ["In", 0.2616, 0.5129, 0.3562], ["Al", 0.4996, 0.2495, 0.3601], ["In", 0.7516, 0.9987, 0.3575], ["Al", 0.5019, 0.7467, 0.3587], ["In", 0.7475, 0.4962, 0.362], ["As", 0.1142, 0.125, 0.3131], ["As", 0.3858, 0.375, 0.3131], ["As", 0.1142, 0.625, 0.3131], ["As", 0.3858, 0.875, 0.3131], ["As", 0.6142, 0.125, 0.3131], ["As", 0.8858, 0.375, 0.3131], ["As", 0.6142, 0.625, 0.3131], ["As", 0.8858, 0.875, 0.3131], ["Al", 0.0, 0.0, 0.2684], ["In", 0.25, 0.25, 0.2684], ["Al", 0.0, 0.5, 0.2684], ["In", 0.25, 0.75, 0.2684], ["Al", 0.5, 0.0, 0.2684], ["In", 0.75, 0.25, 0.2684], ["Al", 0.5, 0.5, 0.2684], ["In", 0.75, 0.75, 0.2684], ["As", 0.1142, 0.375, 0.2237], ["As", 0.3858, 0.125, 0.2237], ["As", 0.1142, 0.875, 0.2237], ["As", 0.3858, 0.625, 0.2237], ["As", 0.6142, 0.375, 0.2237], ["As", 0.8858, 0.125, 0.2237], ["As", 0.6142, 0.875, 0.2237], ["As", 0.8858, 0.625, 0.2237], ["Al", 0.0, 0.25, 0.1789], ["In", 0.25, 0.0, 0.1789], ["Al", 0.0, 0.75, 0.1789], ["In", 0.25, 0.5, 0.1789], ["Al", 0.5, 0.25, 0.1789], ["In", 0.75, 0.0, 0.1789], ["Al", 0.5, 0.75, 0.1789], ["In", 0.75, 0.5, 0.1789], ["As", 0.1142, 0.125, 0.1342], ["As", 0.3858, 0.375, 0.1342], ["As", 0.1142, 0.625, 0.1342], ["As", 0.3858, 0.875, 0.1342], ["As", 0.6142, 0.125, 0.1342], ["As", 0.8858, 0.375, 0.1342], ["As", 0.6142, 0.625, 0.1342], ["As", 0.8858, 0.875, 0.1342], ["Al", 0.9932, 0.0022, 0.087], ["In", 0.2541, 0.2427, 0.0869], ["Al", 0.008, 0.4986, 0.0902], ["In", 0.2403, 0.7558, 0.0883], ["Al", 0.494, 0.0051, 0.0881], ["In", 0.753, 0.2436, 0.088], ["Al", 0.5038, 0.4973, 0.0912], ["In", 0.7445, 0.7541, 0.0873], ["As", 0.1204, 0.3787, 0.0426], ["As", 0.3987, 0.1337, 0.0405], ["As", 0.1015, 0.8762, 0.0412], ["As", 0.3894, 0.6235, 0.0506], ["As", 0.6111, 0.3716, 0.0451], ["As", 0.881, 0.1237, 0.0398], ["As", 0.5989, 0.8763, 0.0407], ["As", 0.8993, 0.6308, 0.0492], ["Al", 0.0152, 0.2531, 0.9957], ["In", 0.2528, 0.0044, 0.0035], ["Al", 0.9921, 0.7393, 0.9944], ["In", 0.2884, 0.4773, 0.0035], ["Al", 0.5347, 0.2893, 0.9816], ["In", 0.7147, 0.0217, 0.9965], ["Al", 0.4524, 0.766, 0.0012], ["In", 0.7746, 0.4857, 0.0132], ["N", 0.5537, 0.3686, 0.6032], ["O", 0.7515, 0.2665, 0.583], ["O", 0.3901, 0.2218, 0.9008], ["O", 0.3182, 0.3827, 0.4734], ["O", 0.5006, 0.9494, 0.8216], ["Si", 0.8267, 0.6228, 0.6248], ["O", 0.7858, 0.5956, 0.8618], ["N", 0.3699, 0.6783, 0.873], ["Al", 0.1896, 0.4812, 0.7769], ["O", 0.4659, 0.3279, 0.725], ["O", 0.021, 0.0695, 0.6626], ["O", 0.2953, 0.3724, 0.5696], ["O", 0.6299, 0.1514, 0.6343], ["N", 0.8184, 0.8138, 0.498], ["O", 0.574, 0.5904, 0.6385], ["O", 0.321, 0.8182, 0.9838], ["Al", 0.6706, 0.4418, 0.9019], ["O", 0.2211, 0.2544, 0.695], ["Si", 0.5514, 0.4239, 0.8148], ["O", 0.1171, 0.2453, 0.5444], ["O", 0.7459, 0.9599, 0.8019], ["Si", 0.8594, 0.0655, 0.915], ["Al", 0.259, 0.8388, 0.6889], ["O", 0.8492, 0.4931, 0.7362], ["Si", 0.6182, 0.4956, 0.6054], ["Si", 0.109, 0.6086, 0.8365], ["O", 0.7434, 0.99, 0.5499], ["O", 0.3649, 0.1072, 0.842], ["O", 0.7745, 0.9795, 0.6463], ["Al", 0.2546, 0.782, 0.8658], ["O", 0.3102, 0.4085, 0.7626], ["N", 0.2156, 0.7888, 0.5085], ["Si", 0.8891, 0.7466, 0.5345], ["Al", 0.8134, 0.8361, 0.9211], ["O", 0.3111, 0.1929, 0.7632], ["O", 0.4567, 0.5282, 0.8151], ["O", 0.0678, 0.5695, 0.7903], ["Al", 0.1367, 0.7141, 0.7689], ["O", 0.1616, 0.1673, 0.8906], ["Al", 0.3507, 0.356, 0.9192], ["O", 0.3203, 0.5923, 0.9536], ["Al", 0.2912, 0.4468, 0.5221], ["O", 0.6358, 0.775, 0.8201], ["Al", 0.9045, 0.9948, 0.677], ["O", 0.5853, 0.5612, 0.9156], ["Si", 0.8898, 0.5068, 0.8677], ["O", 0.7384, 0.7338, 0.6185], ["O", 0.6078, 0.5617, 0.5579], ["Si", 0.6323, 0.0154, 0.6409], ["N", 0.558, 0.1557, 0.5577], ["Al", 0.1109, 0.1021, 0.9386], ["Al", 0.0336, 0.7619, 0.6178], ["N", 0.6588, 0.0489, 0.4803], ["O", 0.0017, 0.6853, 0.7261], ["N", 0.0165, 0.5821, 0.8754], ["Si", 0.6091, 0.8947, 0.8002], ["O", 0.4021, 0.4681, 0.8885], ["N", 0.7814, 0.6167, 0.6781], ["Al", 0.0396, 0.6863, 0.9197], ["O", 0.036, 0.4059, 0.4843], ["O", 0.6165, 0.784, 0.6836], ["Si", 0.1082, 0.2975, 0.8971], ["O", 0.1254, 0.6239, 0.4608], ["O", 0.0128, 0.6921, 0.5264], ["Si", 0.7999, 0.4724, 0.6907], ["O", 0.9866, 0.0359, 0.9265], ["Al", 0.1587, 0.1135, 0.6599], ["N", 0.4744, 0.3007, 0.8115], ["O", 0.5974, 0.1512, 0.9712], ["O", 0.8955, 0.8222, 0.5785], ["O", 0.4197, 0.1816, 0.6735], ["Si", 0.3967, 0.0509, 0.6618], ["O", 0.8152, 0.8126, 0.7361], ["O", 0.1335, 0.8154, 0.5855], ["O", 0.8073, 0.1984, 0.9248], ["O", 0.8508, 0.0608, 0.8652], ["O", 0.7124, 0.6175, 0.9782], ["Si", 0.1889, 0.1263, 0.5602], ["N", 0.966, 0.6121, 0.6188], ["O", 0.6716, 0.4157, 0.693], ["Al", 0.6502, 0.1871, 0.9223], ["O", 0.1182, 0.1422, 0.9897], ["O", 0.4134, 0.8896, 0.4675], ["N", 0.1921, 0.1685, 0.61], ["O", 0.9602, 0.8439, 0.6655], ["O", 0.1295, 0.0068, 0.5456], ["Al", 0.4342, 0.61, 0.9186], ["O", 0.4738, 0.7274, 0.5332], ["Al", 0.478, 0.2032, 0.8553], ["Al", 0.5204, 0.863, 0.7101], ["O", 0.4089, 0.038, 0.6147], ["Si", 0.9793, 0.4618, 0.6205], ["Si", 0.5693, 0.4382, 0.727], ["O", 0.931, 0.3986, 0.5792], ["O", 0.7554, 0.4244, 0.5265], ["O", 0.2312, 0.5182, 0.8324], ["N", 0.9291, 0.765, 0.9449], ["Al", 0.4003, 0.4165, 0.6052], ["Si", 0.6195, 0.2371, 0.594], ["Si", 0.3553, 0.2942, 0.6863], ["Si", 0.834, 0.3347, 0.5523], ["N", 0.0954, 0.1, 0.7483], ["N", 0.3892, 0.7811, 0.7086], ["O", 0.0482, 0.3306, 0.8553], ["O", 0.2482, 0.0307, 0.938], ["Al", 0.8519, 0.6692, 0.7351], ["O", 0.3561, 0.3962, 0.655], ["O", 0.2016, 0.5593, 0.531], ["Si", 0.8596, 0.9596, 0.8334], ["O", 0.2075, 0.3775, 0.9136], ["Si", 0.9593, 0.0849, 0.7649], ["Si", 0.7201, 0.5555, 0.5238], ["N", 0.2722, 0.0014, 0.6841], ["N", 0.1575, 0.7393, 0.8245], ["Si", 0.1388, 0.6636, 0.5085], ["N", 0.7648, 0.9792, 0.9362], ["Al", 0.4102, 0.8521, 0.5195], ["O", 0.9207, 0.2037, 0.7865], ["Al", 0.7649, 0.7163, 0.8335], ["Al", 0.8016, 0.9649, 0.4988], ["Al", 0.7602, 0.8896, 0.5957], ["O", 0.1459, 0.7543, 0.6621], ["O", 0.8137, 0.6327, 0.5465], ["O", 0.5127, 0.9631, 0.5318], ["N", 0.0164, 0.2766, 0.9364], ["Al", 0.9864, 0.3218, 0.8076], ["O", 0.8475, 0.8357, 0.8561], ["O", 0.1054, 0.6566, 0.9728], ["O", 0.3007, 0.9251, 0.8622], ["N", 0.831, 0.4251, 0.9052], ["O", 0.491, 0.5482, 0.7188], ["Si", 0.3893, 0.3006, 0.7714], ["O", 0.6707, 0.5962, 0.4818], ["O", 0.326, 0.9159, 0.5574], ["O", 0.6176, 0.3347, 0.9354], ["O", 0.9213, 0.0308, 0.4846], ["O", 0.1058, 0.4154, 0.6236], ["O", 0.8835, 0.4351, 0.8207], ["Si", 0.7617, 0.9328, 0.7477], ["Al", 0.2371, 0.7173, 0.9579], ["Al", 0.2027, 0.9901, 0.7444], ["O", 0.7548, 0.5089, 0.6095], ["Al", 0.2966, 0.096, 0.8926], ["N", 0.8578, 0.0303, 0.7299], ["O", 0.9593, 0.9823, 0.8012], ["Al", 0.1678, 0.3138, 0.5928], ["O", 0.8861, 0.2514, 0.5182], ["Si", 0.6219, 0.05, 0.5324], ["Si", 0.4722, 0.6005, 0.5462], ["N", 0.6353, 0.4425, 0.7727], ["O", 0.2434, 0.6124, 0.7487], ["O", 0.3122, 0.1343, 0.5387], ["O", 0.4028, 0.3612, 0.9698], ["O", 0.6934, 0.7571, 0.9123], ["O", 0.5113, 0.7128, 0.9555], ["N", 0.1445, 0.8455, 0.7323], ["Si", 0.366, 0.979, 0.8229], ["Si", 0.6398, 0.667, 0.9424], ["O", 0.8986, 0.4227, 0.6609], ["O", 0.6148, 0.9221, 0.6063], ["O", 0.8045, 0.6433, 0.7864], ["O", 0.0962, 0.171, 0.466], ["O", 0.3063, 0.9594, 0.7804], ["O", 0.4115, 0.5564, 0.5864], ["Al", 0.4191, 0.0576, 0.5631], ["Al", 0.3779, 0.6386, 0.7269], ["Si", 0.8811, 0.3221, 0.9356], ["Si", 0.0519, 0.7879, 0.6983], ["Si", 0.362, 0.5525, 0.8503], ["Al", 0.1712, 0.2335, 0.7473], ["O", 0.4336, 0.5143, 0.5095], ["O", 0.5256, 0.9907, 0.6764], ["N", 0.6142, 0.919, 0.7496], ["O", 0.1021, 0.3506, 0.7723], ["O", 0.634, 0.4145, 0.8525], ["Al", 0.0271, 0.2679, 0.5011], ["O", 0.6015, 0.1539, 0.8753], ["Si", 0.1931, 0.8816, 0.5489], ["O", 0.1728, 0.7596, 0.9108], ["Al", 0.7811, 0.4928, 0.7853], ["Si", 0.6586, 0.6833, 0.6587], ["O", 0.8684, 0.3461, 0.9844]]}, "definitions": "The barrier for holes is the channel's valence edge less the insulator's, and that for electrons is the insulator's conduction edge less the channel's. By our own rule, the glass's valence edge passes over one filled level for every 20 anions, which in oxides usually puts it 0.2 to 0.7 eV under the highest, and with nitrogen can put it further. Its conduction edge passes over up to as many empty levels that are spread over fewer than ten atoms.", "run_times": ["r²SCAN and HSE06 on the channel's crystal in our DFT code (8 atoms): 322 s on 16 vCPUs (Intel Xeon).", "melt, quench and vibrations of the glass with PET-MAD, 6 runs (124 atoms): 2,225 to 3,241 s each on 4 vCPUs (AMD EPYC).", "r²SCAN relaxation of the glass in our DFT code, 6 runs (124 atoms): 115 to 308 s each on 16 vCPUs (AMD EPYC, Intel Xeon).", "levels of the glass in our DFT code, once with HSE06 and twice with dielectric-dependent PBE0, 6 runs (124 atoms): 202 to 381 s each on 16 vCPUs (AMD EPYC, Intel Xeon).", "melt and quench of the insulator on the channel with PET-MAD, 10 runs (270 atoms): 601 to 1,486 s each on 16 vCPUs (AMD EPYC, Intel Xeon).", "r²SCAN relaxation of the stack in our DFT code, 10 runs (270 atoms): 194 to 520 s each on 16 vCPUs (AMD EPYC, Intel Xeon)."]}